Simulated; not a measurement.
{"formula": "LaWGe3", "space_group": "P6_3/mmc", "property": "optical response and colour of a metal", "method": {"name": "r²SCAN", "program": "dft", "known_error": "In our tests on 21 metals, its reflectance near 633 nm missed the measured one by 4 percentage points in the median, but by 19 to 28 in copper, TiN and AuAl₂, and in an earlier test by 38 in VN."}, "notes": ["The spectrum is that of independent particles, without local fields or spin–orbit coupling. The free electrons' damping isn't calculated, but taken as 0.1 eV. The transitions between bands are smeared by 0.1 eV, and their lifetimes, which would smooth peaks and dips, are left out.", "A reflectance is a flat surface's at normal incidence, and the colour is that of its mirror reflection in daylight. They and ε are means over polarisations. The film is free-standing and has that mean ε, and the sunlight is AM1.5G. The sphere is far smaller than the wavelength, and a value for a range is a mean over photon energy.", "r²SCAN misplaces the f levels of La, so the transitions from or to them are unreliable.", "The lowest plasmon is taken as the first energy at which ε₁ rises through zero with an ε₂ under 2, or under 5 if that zero is sharp. The strongest peak of energy loss can lie far higher. Over 8 eV ε₁ often grazes zero, so the plasmon can be many eV wide, and another zero could have counted. Its energy hasn't been tested against measurement."], "values": {"unscreened_plasma_energy_of_free_electrons_eV": 3.01, "least_unscreened_plasma_energy_over_polarisations_eV": 2.04, "polarisation_of_plasmon_and_onset": "along c", "lowest_plasmon_eV": 16.68, "interband_onset_eV": null, "reflectance_percent": {"450 nm": 52, "550 nm": 50, "633 nm": 47, "650 nm": 47}, "permittivity_at_633_nm": {"ε1": 13, "ε2": 18}, "interband_ε2": {"0.5 eV": 33, "0.75 eV": 38, "1 eV": 29, "1.25 eV": 27, "1.5 eV": 17, "2 eV": 18, "3 eV": 23, "5 eV": 12}, "colour_CIELAB": {"L*": 76, "a*": -1, "b*": -3, "C*": 3}, "sunlight_absorbed_by_an_opaque_piece_percent": 48, "daylight_through_a_10_nm_film_percent": 20, "width_of_hyperbolic_range_eV": 0.0, "absorption_of_a_small_sphere_in_water_um2_per_um3": {"400 to 700 nm": 8.4, "700 to 1350 nm": 5.1}, "mean_interband_ε2_from_800_to_2500_nm": 29}, "structure": {"cell": {"a": 6.301, "c": 5.763}, "sites": [["La", "2c", "1/3", "2/3", 0.25], ["W", "2a", 0, 0, 0], ["Ge", "6h", 0.8015, 0.603, 0.25]], "relaxed_in": "r²SCAN", "starting_structure": "a guess, made by putting other elements into another crystal's structure, and relaxing or resizing it with learned potentials"}, "ground_state": {"method": "r²SCAN", "program": "dft", "energy_above_hull_meV_per_atom": 61, "magnetic_order": "none"}, "notes_on_the_results": {"notes": ["The free electrons' plasma energy is 3.01 eV (2.0 across c and 4.3 along c). The plasmon is given for light polarised along c, where the crystal conducts best. That polarisation's ε₁ first rises through zero at 0.98 eV, but with an ε₂ of 15 that is too damped to count as a plasmon. The lowest zero that is sharp, or has little loss, is the plasmon at 16.68 eV.", "Up to 8 eV, the mean ε₂ of the transitions between bands has a local peak of 27 at 3.4 eV. For light polarised along c, the ε₂ of the transitions between bands is already over 1 at 0.3 eV, the lowest energy that is looked at, so no onset is given. A clear window, in which it stays under 1 just above the plasmon, is looked for only where the plasmon lies under 5 eV.", "At 633 nm, depending on the polarisation, it reflects 49% across c and 44% along c, a contrast of 5 points.", "Between 0.5 and 5 eV, a small sphere of it in water absorbs with its most prominent peak at 1.41 eV, where its cross-section for each volume is 6.7 μm² per μm³ and ε is 3.8 + 12i for the polarisation that absorbs most. By 5 eV that cross-section has risen further, to 44. The sphere's plasmon needs ε₁ near −3.5 and a small ε₂.", "From 0.3 eV, the lowest energy that is looked at, to 0.97 eV, ε₁ is negative for one polarisation and positive for another, and that is the widest of several such stretches. But to count as hyperbolic it has to be larger in size than ε₂ in both, and no such range is 0.05 eV wide. Within that stretch it comes nearest at 0.61 eV, where ε is 34 + 38i across c and −32 + 30i along c."]}, "run_times": {"this_property": ["r²SCAN single point with independent-particle optics (10 atoms, 392 k-points, 160 bands, k·p interpolation between the k-points): 94 s on 4 vCPUs (AMD EPYC)."]}}